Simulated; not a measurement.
{"formula": "Sb2Se3", "space_group": "Pnma", "property": "the electronic and static permittivities, Born charges and optical vibrations at Γ", "method": {"name": "a repeat of the dielectric response, starting from the crystal as relaxed in r²SCAN+rVV10", "program": "VASP 6.6.1", "the_first_calculation_was_run_in": "r²SCAN+rVV10", "as_run": ["The electronic permittivity wasn't repeated. The second code's response to finite fields didn't converge. The ions' part of the permittivity wasn't repeated. By our estimate, VASP's Berry phases would need more time or memory for this cell and gap than we allow."], "the_first_calculation_in_general": "Perturbation theory gives the electronic permittivity and Born charges, without dispersion corrections. Where it can't take the ground state's functional, the crystal is relaxed in another. Harmonic vibrations give the ions' part. Against measurements, r²SCAN's electronic permittivity was typically 5% off (HSE06's 2%), at worst 31% high or 66% low, and the top frequency 3%. Across 120 crystals, r²SCAN's static permittivity was typically 4% off below 20, and 21% above. Our DFT code gives the electrons' response and force constants. A repeat uses VASP. Our own scripts take slopes where VASP gives only forces or Berry phases, impose symmetry and sum rules, find the modes, and apply Gonze and Lee's formulas."}, "notes": ["VASP calculated the vibrations at Γ from displacements in r²SCAN+rVV10, for the crystal as our DFT code relaxed it."], "caution": "Some of these results are doubtful; see the notes after them.", "structure": {"cell": {"a": 12.01, "b": 3.989, "c": 11.599}, "sites": [["Sb", "4c", 0.0302, 0.25, 0.1708], ["Sb", "4c", 0.3551, 0.25, 0.9615], ["Se", "4c", 0.053, 0.25, 0.6287], ["Se", "4c", 0.2105, 0.25, 0.306], ["Se", "4c", 0.372, 0.25, 0.5541]], "relaxed_in": "r²SCAN+rVV10", "starting_structure": "a measured one from the Crystallography Open Database"}, "values": {"lowest_optical_vibration_at_Γ_in_cm⁻¹": 19, "highest_vibration_at_Γ_without_the_longitudinal_shift_in_cm⁻¹": 231}, "notes_on_the_results": {"notes": ["The electronic permittivity wasn't repeated. The second code's response to finite fields didn't converge. The ions' part of the permittivity wasn't repeated. By our estimate, VASP's Berry phases would need more time or memory for this cell and gap than we allow.", "The Born charges weren't repeated either, so only the lowest and highest transverse frequencies count as repeated.", "Optical vibrations at Γ run from 19 to 231 cm⁻¹, and number 57. The lowest one's kinetic energy is 57% Sb and 43% Se, and the highest one's 58% Se and 42% Sb. In a polar crystal these are the transverse frequencies.", "The lowest frequency is too near zero to tell whether the crystal would distort, since for such a vibration a real one under 20 cm⁻¹ can't be told from an imaginary one."], "on_the_method": {"caveats": ["The lowest frequency is too near zero to tell whether the crystal would distort, since for such a vibration a real one under 20 cm⁻¹ can't be told from an imaginary one."]}}, "run_times": {"this_calculation": ["VASP, r²SCAN+rVV10 finite-field permittivity and Born charges with their ground state, with its SCF unconverged (20 atoms, 72 k-points): 9.9 h on 16 vCPUs (AMD EPYC).", "VASP, r²SCAN+rVV10 forces in one displaced cell for Γ phonons, 20 runs (20 atoms, 162 k-points): 12 to 53 min each on 16 vCPUs, summing to 8.7 h.", "Together these used 297 vCPU-hours."]}}